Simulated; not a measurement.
{"formula": "PdPt14As", "space_group": "Amm2", "property": "relaxed structure and formation energy", "method": {"name": "r²SCAN", "program": "our DFT code", "known_error": "On alloys and other crystals with few anions or none in our tests, it missed measured formation enthalpies by 0.05 eV per atom and volumes by 1.5% on average. Its competing phases and elements may have used any of our builds. Put on one zero, their energies agreed within 0.13 meV per atom in nine of ten, but about one magnetic run in fifty ended in another state."}, "notes": ["A learned potential took the relaxation's first steps, and DFT finished it. No distortion of lower symmetry was looked for, except any that an order of spins or orbitals brings, so the crystal may be unstable against one.", "The values with spin–orbit coupling rest on a further run, with no atom moved. All the others leave it out. In our tests on six compounds, our DFT code and VASP differed by 0.01 eV per atom on average in the coupling's effect on the formation energy.", "The hull is built from a list of measured and predicted phases of these elements, in the same method. Most of those were relaxed by a learned potential and then loosely by DFT, which in a few left the potential's cell as it was.", "In our tests the cohesive energies of 22 transition metals missed by 0.4 eV per atom on average, and a compound carries its elements' errors in proportion.", "The states at the Fermi level are averaged over about 0.1 eV.", "A label such as Pt1 counts that element's sites, in the structure's order.", "The formation energy is relative to fcc Pd (ferromagnetic in r²SCAN, unlike the real metal; the moments lower that metal by about 10 meV per Pd atom), fcc Pt and black As (not its usual form).", "Our list of phases has no other structure of this formula, so none was compared."], "values": {"formation_energy_eV_per_atom": -0.021, "energy_above_hull_meV_per_atom": 49, "cohesive_energy_eV_per_atom": 5.43, "band_gap_eV": 0.0, "states_at_fermi_level_per_eV_per_atom": 1.07, "unenhanced_sommerfeld_coefficient_mJ_per_K2_per_mol_of_atoms": 2.52, "density_g_per_cm3": 19.49, "volume_Å3_per_atom": 15.51, "magnetic_order": "none", "formation_energy_with_spin_orbit_eV_per_atom": -0.007, "band_gap_with_spin_orbit_eV": 0.0, "states_at_fermi_level_with_spin_orbit_per_eV_per_atom": 1.04, "dimensions_of_bonding": 3, "is_polar": true, "nearest_neighbours_Å": {"Pt–As": 2.57, "Pt–Pt": 2.68, "Pd–As": 2.73}, "neighbours": {"Pd": "2 As at 2.73 Å and 8 Pt (4 at 2.73, 2 at 2.74 and 2 at 2.76 Å)", "Pt1, Pt2, Pt3, Pt4 and Pt6": "10 Pt at 2.72 to 2.78 Å", "Pt5": "2 As at 2.57 and 2.93 Å, 6 Pt at 2.70 to 2.76 Å and 2 Pd at 2.74 and 2.76 Å", "Pt7": "8 Pt at 2.68 to 2.78 Å, 1 As at 2.72 Å and 1 Pd at 2.73 Å", "As": "8 Pt (2 at 2.57, 4 at 2.72 and 2 at 2.93 Å) and 2 Pd at 2.73 Å"}, "lowest_mixture_of_other_formulas": [{"formula": "Pt", "share_of_atoms": 0.771}, {"formula": "Pt5As2", "space_group": "C2/c", "share_of_atoms": 0.146, "formation_energy_eV_per_atom": -0.269, "structure_is_by_analogy": true}, {"formula": "Pd3As", "space_group": "I-4", "share_of_atoms": 0.083, "formation_energy_eV_per_atom": -0.368, "structure_is_from": "the Materials Project"}], "energy_above_that_mixture_meV_per_atom": 49}, "structure": {"cell": {"a": 9.557, "b": 5.436, "c": 9.552}, "sites": [["Pd", "2a", 0, 0, 0], ["Pt", "2b", 0.5, 0, 0.0103], ["Pt", "2b", 0.5, 0, 0.5104], ["Pt", "4c", 0.2504, 0, 0.2559], ["Pt", "4c", 0.2508, 0, 0.7618], ["Pt", "4d", 0, 0.2483, 0.2521], ["Pt", "4e", 0.5, 0.2499, 0.2604], ["Pt", "8f", 0.247, 0.2465, 0.5085], ["As", "2a", 0, 0, 0.5239]], "relaxed_in": "r²SCAN", "before_relaxation": {"source": "a calculated one from the Alexandria database", "space_group": "Amm2", "cell": {"a": 9.606, "b": 5.504, "c": 9.602}, "sites": [["Pd", "2a", 0, 0, 0], ["Pt", "2b", 0.5, 0, 0.0035], ["Pt", "2b", 0.5, 0, 0.5036], ["Pt", "4c", 0.2503, 0, 0.2505], ["Pt", "4c", 0.2504, 0, 0.7566], ["Pt", "4d", 0, 0.2494, 0.2508], ["Pt", "4e", 0.5, 0.2499, 0.2536], ["Pt", "8f", 0.2464, 0.2462, 0.5034], ["As", "2a", 0, 0, 0.509]]}}, "notes_on_the_results": {"notes": ["No lower state came from starting with parallel or opposed spins."]}, "run_times": {"relaxation_and_ground_state": ["The learned potential PET-MAD, first guess at the structure, which DFT may not use (16 atoms): 11 s on 4 vCPUs (Intel Xeon).", "Our DFT code, r²SCAN single point, 4 runs (16 atoms): from 41 s (144 k-points, light settings) to 57 s (160 k-points, light settings) on 4 vCPUs (Intel Xeon), summing to 3.4 min.", "Our DFT code, r²SCAN single point, 18 runs: from 18 s to 1.8 min (both of those: 16 atoms, 144 k-points, spin-polarised, light settings) on 16 vCPUs (Intel Xeon), summing to 14 min.", "Our DFT code, r²SCAN relaxation, 2 runs (16 atoms): 49 s (180 k-points, 5 steps) and 70 s (864 k-points, 4 steps) on 16 vCPUs (Intel Xeon).", "Our DFT code, r²SCAN single point with band energies (16 atoms, 180 k-points, bands at 154 k-points): 58 s on 16 vCPUs (Intel Xeon).", "Our DFT code, r²SCAN single point with density of states (16 atoms, 81 k-points, 648-point k-mesh for the density of states): 44 s on 16 vCPUs (Intel Xeon).", "Our DFT code, r²SCAN+SOC single point with density of states (16 atoms, 81 k-points, 648-point k-mesh for the density of states): 2.5 min on 16 vCPUs (Intel Xeon).", "Together these used 5.5 vCPU-hours."]}}